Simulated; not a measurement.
{"formula": "BeCl2", "space_group": "Ibam", "property": "point defect", "of": {"defect": "Be vacancy"}, "method": {"name": "HSE06 supercell at one k-point, with the atoms held where r²SCAN+rVV10 left them after a search in PBEsol, and corrected for its size", "program": "VASP 6.6.1, with our DFT code for the band gap and the permittivities, and pydefect 0.10.1 for the correction", "known_error": "This sort of defect wasn't checked systematically, but donors' levels deeper than 0.1 eV were 0.3 eV from measured ones on average, and anion vacancies' 0.5 eV; it binds localised holes less deeply than our study in r²SCAN, by up to 2 eV in the widest gaps."}, "notes": ["Charges from +2 to −2 were calculated, in a supercell of 48 atoms whose images lie 10.4 Å apart. There, at one mean-value k-point, away from Γ, VASP relaxed 32 defect structures with PBEsol, and then, with r²SCAN+rVV10, the best at each charge that the defect held. A relaxation stops, often at its first step in the second functional, once it is predicted to gain under 4 meV more in the first or 8 meV in the second, and that gain is counted. One that runs out of steps may have up to 50 meV left. The size correction (after Kumagai and Oba) uses a static permittivity of 3.0 to 4.8 by axis.", "At a charge of 0 or above, the vacancy's holes can bond the anions around it in many ways. So further starting structures brought those anions together, or moved one towards the empty site. The most promising new structures, if any, were also relaxed in r²SCAN+rVV10, and count where it finds them clearly lower. A still lower one isn't ruled out.", "Only the nearest neighbours are listed, so longer bonds may be left out.", "The remaining notes are on the crystal's structure and ground state.", "A real form can lie above another if it is made at high pressure or temperature. DFT can also misrank two forms, as r²SCAN puts rutile above anatase, and hcp Co above bcc.", "The gap of a halide in r²SCAN+rVV10 is typically 25 to 35% too narrow, by our tests."], "caution": "Some of these results are doubtful; see the notes after them.", "structure": {"cell": {"a": 5.155, "b": 9.693, "c": 5.204}, "sites": [["Be", "4a", 0, 0, 0.25], ["Cl", "8j", 0.2129, 0.1135, 0]], "relaxed_in": "r²SCAN+rVV10", "starting_structure": "a measured one from the Crystallography Open Database"}, "values": {"host_band_gap_eV": 7.85, "stable_charges": [1, 0, -1, -2], "transition_levels": [{"charges": "+1/0", "above_valence_band_eV": 0.22, "below_conduction_band_eV": 7.63}, {"charges": "0/-1", "above_valence_band_eV": 2.95, "below_conduction_band_eV": 4.9}, {"charges": "-1/-2", "above_valence_band_eV": 3.4, "below_conduction_band_eV": 4.45}]}, "ground_state": {"method": "r²SCAN+rVV10", "program": "our DFT code", "energy_above_hull_meV_per_atom": 16, "magnetic_order": "none"}, "notes_on_the_results": {"notes": ["VASP then ran HSE06 on five of the defect's structures and on the perfect cell, with the atoms held. Those are the states that were stable in r²SCAN or might become so, and the hybrid hasn't tested any other charge. The valence-band top is the perfect cell's highest level, moved by r²SCAN's step from its k-point to the true top, and the gap of 7.9 eV is HSE06's by our DFT code.", "As the Fermi level rises through the gap, the defect's charge goes from +1 to 0, then −1, then −2. (+1/0) lies 0.22 eV above the valence-band top and 7.63 eV below the conduction-band bottom. (0/−1) lies 2.95 eV above the valence-band top and 4.90 eV below the conduction-band bottom. (−1/−2) lies 3.40 eV above the valence-band top and 4.45 eV below the conduction-band bottom.", "Counting from the valence-band top, the study from r²SCAN+rVV10's energies, in the same gap, has (+1/0) at 0.48 eV; (0/−1) unsettled at 1.75 eV; (−1/−2) at 4.41 eV. That study's energy at a charge of −1 isn't plain r²SCAN's, whose self-interaction tends to spread a carrier. The trapped hole's energy is taken from its orbital, as calculated in the same structure without that carrier.", "At a charge of −2, its 4 nearest Cl (at first 2.03 Å away) move about 0.25 Å outwards. At a charge of −1, with one unpaired electron and 96% of the atoms' spin on two Cl, its 4 nearest Cl (at first 2.03 Å away) move by up to 0.2 Å outwards and 0.2 Å inwards. At a charge of 0, its 4 nearest Cl (at first 2.03 Å away) move by up to 0.4 Å outwards and 0.5 Å inwards, and two Cl have formed a bond of 1.97 Å. At a charge of +1, with one unpaired electron and 58% of the atoms' spin on one Cl, one Cl atom nearby moves 2.8 Å, into the empty site, and then has 2 Cl at 2.15 to 2.40 Å.", "With self-interaction taken out, the study in r²SCAN traps a hole 4.41 eV from the valence-band top, at a charge of −1. Methods can differ by half an eV or more on such a carrier, even on one structure.", "In the study in r²SCAN, the last hole at a charge of +1 is bound hardly more deeply, if at all, than one that traps itself in the perfect crystal, which gains 0.55 eV with its self-interaction avoided. So it may belong or pass to the host, and that charge may not be stable. HSE06 often makes so wide a gap too narrow, by a few tenths of an eV or, in the widest, by over 2 eV, so levels may lie further from one edge or both than is given, and one just inside the true gap may be missed.", "The remaining notes are on the crystal's structure and ground state.", "The crystal lies 16 meV per atom above another structure of this formula, a measured one (COD 1526854) in space group I4_1/acd."]}, "run_times": {"this_property": ["Our DFT code, r²SCAN single point, 2 runs (6 atoms): 5 s (75 k-points) and 6 s (300 k-points) on 4 vCPUs (AMD EPYC).", "Our DFT code, r²SCAN single point with band energies, 2 runs (6 atoms, 75 k-points): 5 s (bands at 11 k-points) and 6 s (bands at 96 k-points) on 4 vCPUs (AMD EPYC).", "Our DFT code, HSE06 single point with band energies (6 atoms, 48 k-points, bands at 2 k-points): 14 s on 16 vCPUs (Intel Xeon).", "Our DFT code, r²SCAN single point with band energies (6 atoms, 128 k-points, bands at 4 k-points): 6 s on 4 vCPUs (Intel Xeon).", "Our DFT code, r²SCAN DFPT Γ-point phonons, permittivity and Born charges with their ground state (6 atoms, 75 k-points, further k-points of its own for the field's response): 11 s on 4 vCPUs (AMD EPYC).", "pydefect, finite-size charge corrections, 36 runs: 2 to 4 s each on 4 vCPUs, summing to 85 s.", "Its runs, timed or not, include those on the perfect crystal, and the semilocal search for the defect's structures."]}}